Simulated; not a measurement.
{"formula": "Hf2SnC", "space_group": "P6_3/mmc", "property": "Bader charges", "method": {"name": "r²SCAN, with Bader's analysis of the density", "program": "our DFT code", "known_error": "In our tests on over 100 crystals, our DFT code's and VASP's mean charges of an element differed by 0.01 e in the median, and by about 0.3 e at most, in perchlorates, where our DFT code's match a calculation with all the electrons."}, "notes": ["A Bader charge is not an oxidation state: in a salt it's usually smaller, and in an alloy it also counts how the atoms share the space.", "Our own script averages the atoms' charges, and gives any maximum of the density on a bond between two like atoms of a non-metal or metalloid to those atoms.", "Electrons between the atoms, as in an electride, count as an atom's unless the density has a maximum there.", "The values leave out spin–orbit coupling."], "values": {"mean_charges_e": {"Hf": 1.64, "Sn": -0.99, "C": -2.28}, "mean_basin_volumes_Å3": {"Hf": 13.8, "Sn": 27.4, "C": 14.3}}, "structure": {"cell": {"a": 3.329, "c": 14.431}, "sites": [["Hf", "4f", "1/3", "2/3", 0.585], ["Sn", "2c", "1/3", "2/3", 0.25], ["C", "2a", 0, 0, 0]], "relaxed_in": "r²SCAN", "starting_structure": "a calculated one from the Materials Project"}, "ground_state": {"method": "r²SCAN", "program": "our DFT code", "energy_above_hull_meV_per_atom": 0, "magnetic_order": "none"}, "run_times": {"this_property": ["Our DFT code, r²SCAN single point with Bader charges (8 atoms, 900 k-points): 11 s on 4 vCPUs (AMD EPYC)."]}}